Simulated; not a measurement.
{"formula": "Ag3ZnAl3", "space_group": "R3m", "property": "electric field gradients and quadrupole couplings", "method": {"name": "r²SCAN", "program": "dft", "known_error": "In our tests on 74 crystals, 83 quadrupole couplings of various elements lay typically 10% from the measured ones, and within 25% four times in five, though small ones can be far off."}, "notes": ["The gradients are for atoms at rest. Vzz is the tensor's principal value of largest size. A coupling is the size of eQVzz/h, for the isotope's tabulated quadrupole moment Q (Stone, IAEA, INDC(NDS)-0833, 2021)."], "caution": "Some of these results are doubtful; see the notes after them.", "values": {"sites": {"Ag": {"Vzz_1e21_V_per_m2": 2.81, "asymmetry": 0.41}, "Zn": {"Vzz_1e21_V_per_m2": 4.09, "asymmetry": 0.0, "isotope": "67Zn", "quadrupole_coupling_size_MHz": 12.1, "highest_NQR_line_MHz": 3.62}, "Al": {"Vzz_1e21_V_per_m2": -1.24, "asymmetry": 0.85, "Vzz_axis": "at 59° to its shortest bond (to Ag)", "isotope": "27Al", "quadrupole_coupling_size_MHz": 4.41, "highest_NQR_line_MHz": 1.2}}}, "structure": {"cell": {"a": 8.723, "c": 5.456}, "sites": [["Ag", "9b", 0.1589, 0.8411, 0], ["Zn", "3a", 0, 0, 0.7431], ["Al", "9b", 0.1578, 0.8422, 0.4978]], "relaxed_in": "r²SCAN", "starting_structure": "a calculated one from the Alexandria database"}, "ground_state": {"method": "r²SCAN", "program": "dft", "energy_above_hull_meV_per_atom": 86, "magnetic_order": "none"}, "notes_on_the_results": {"notes": ["By Löwdin's projections, Al's p orbital along the axis of Vzz holds 1.01 electrons, and the two across it 0.85 each on average. These counts move charge from anions to cations, so they compare only between sites with like neighbours, and to about 0.03 electron. In our tests an imbalance of under 0.2 electron followed the gradient poorly.", "At Ag and Zn, a coarser mesh of k-points may change the gradient by up to a quarter, or by 0.04 × 10²¹ V/m² where it is small.", "Where the asymmetry is near 1, Vzz's sign and axis say little."]}, "run_times": {"this_property": ["r²SCAN single point with electric field gradients (7 atoms, 15×15×15 k-mesh): 17 s on 16 vCPUs (AMD EPYC).", "r²SCAN single point with electric field gradients (7 atoms, 12×12×12 k-mesh): 45 s on 4 vCPUs (AMD EPYC).", "r²SCAN single point (7 atoms, 9×9×9 k-mesh): 21 s on 4 vCPUs (AMD EPYC).", "Together these used 8.9 vCPU-minutes."]}}